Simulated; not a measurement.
{"formula": "ZnMn2O6", "space_group": "P-31m", "property": "lattice thermal conductivity", "of": {"temperature_K": 300}, "method": {"name": "the phonons' Boltzmann equation with three-phonon, four-phonon and isotope scattering but none by electrons or spins, and wave-like tunnelling between branches, on forces from r²SCAN+U", "program": "The DFT code, phono3py 4.13 and FourPhonon 1.3, with our own scripts for the force constants", "known_error": "In our test on six metals, against the lattice's part in published calculations that have the electrons' scattering, three came within 15% and three were about 2 to 4 times too high, and four carbides and nitrides that we checked for their high values were 4 to 9 times too high."}, "notes": ["The crystal is taken as perfectly ordered, and any mixing of its elements on one kind of site, as in a solid solution, would usually lower the conductivity, and greatly if their masses differ widely.", "The conductivity is a mean over directions, for the perfect lattice as it is at 0 K, whether or not that survives to this temperature.", "The force constants were fitted to the forces in 100 randomly displaced supercells, without the long-range forces of Born charges, which need a gap.", "The forces are those of the ferromagnetic state that was calculated, at 0 K. Heat that the spins carry is left out, and so is their scattering of phonons. That scattering would lower the lattice's part, above all where the spins are disordered.", "The strongest bonds set the cubic forces' share, which says little of a loosely held atom.", "The carriers' medians are weighted by the heat that each mode carries, and that of the free path needn't be the product of the other two. These medians follow whichever modes still carry the heat, so more scattering can raise them.", "The carriers' speed along a direction is only its part that way, and the figures that name no direction are of the mean.", "Branches are counted from the lowest at each wavevector.", "The phonons' mesh has 1,331 wavevectors, and a listed mode's share of the heat is that of all its equivalent wavevectors together. The modes nearest Γ also stand for the longer waves that the mesh misses, so their shares, and those of the lowest frequencies, depend on the mesh.", "Tunnelling between branches is in the conductivity, and is left out of the shares of the heat and of the medians.", "The heat capacity and the diffusivity too are the vibrations' alone.", "The supercells' electrons are smeared by 0.2 eV, which weakens any anomaly that comes from the Fermi surface.", "Wavevectors q are in the reciprocal axes of the conventional cell.", "The remaining notes are on the crystal's structure and ground state.", "r²SCAN+U can choose the wrong magnetic order, or give one to a crystal that really has none."], "caution": "Some of these results are doubtful; see the notes after them.", "values": {"conductivity_W_per_m_K": 6.9, "conductivity_by_axis_W_per_m_K": {"a": 8.5, "b": 8.5, "c": 3.8}, "isotopically_pure_conductivity_W_per_m_K": 6.9, "conductivity_in_100_nm_grains_W_per_m_K": 4.9, "conductivity_by_axis_within_one_100_nm_grain_W_per_m_K": {"a": 5.9, "b": 5.9, "c": 2.9}, "frequency_below_which_heat_is_carried_in_100_nm_grains_cm-1": {"50%": 104, "90%": 305}, "percent_of_heat_by_the_lowest_three_branches_in_100_nm_grains": 70, "lattice_thermal_diffusivity_mm2_per_s": 2.1, "isochoric_heat_capacity_MJ_per_m3_K": 3.23, "heat_carriers": {"median_free_path_nm": 19, "median_speed_km_per_s": 3.5, "median_lifetime_ps": 5.3, "percent_of_heat_capacity_that_carries_half_the_heat": 1.1}, "heat_carriers_along_the_best_direction": {"median_speed_km_per_s": 2.8, "median_lifetime_ps": 5.6, "percent_of_heat_capacity_that_carries_half_the_heat": 0.6}, "heat_carriers_along_the_worst_direction": {"median_speed_km_per_s": 1.9, "median_lifetime_ps": 4.8, "percent_of_heat_capacity_that_carries_half_the_heat": 0.85}, "frequency_below_which_heat_is_carried_cm-1": {"50%": 87, "90%": 231}, "percent_of_heat_by_frequency_cm-1": {"0 to 50": 17, "50 to 100": 45, "100 to 150": 19, "150 to 200": 6, "200 to 250": 5, "250 to 300": 2, "300 to 350": 3, "over 350": 4}, "percent_of_heat_by_branch": {"1": 16, "2": 34, "3": 29, "4": 2, "5": 1, "6": 3, "7 to 27": 15}, "modes_that_carry_the_most_heat": [{"branch": 3, "at": "q = (1/11, 0, 0)", "equivalent_wavevectors": 6, "frequency_cm-1": 54, "speed_km_per_s": 7.4, "lifetime_ps": 33, "percent_of_heat": 10.2}, {"branch": 2, "at": "q = (1/11, 0, 0)", "equivalent_wavevectors": 6, "frequency_cm-1": 30, "speed_km_per_s": 4.2, "lifetime_ps": 82, "percent_of_heat": 8.0}, {"branch": 3, "at": "q = (1/11, 0, 1/11)", "equivalent_wavevectors": 12, "frequency_cm-1": 65, "speed_km_per_s": 6.5, "lifetime_ps": 8.8, "percent_of_heat": 3.8}, {"branch": 3, "at": "q = (0, 0, 1/11)", "equivalent_wavevectors": 2, "frequency_cm-1": 43, "speed_km_per_s": 5.8, "lifetime_ps": 42, "percent_of_heat": 3.0}, {"branch": 3, "at": "q = (1/11, 1/11, 0)", "equivalent_wavevectors": 6, "frequency_cm-1": 91, "speed_km_per_s": 6.8, "lifetime_ps": 11, "percent_of_heat": 2.2}, {"branch": 2, "at": "q = (1/11, 0, 1/11)", "equivalent_wavevectors": 12, "frequency_cm-1": 35, "speed_km_per_s": 3.5, "lifetime_ps": 17, "percent_of_heat": 2.1}, {"branch": 3, "at": "q = (2/11, 0, 1/11)", "equivalent_wavevectors": 12, "frequency_cm-1": 109, "speed_km_per_s": 6.3, "lifetime_ps": 5.3, "percent_of_heat": 1.6}, {"branch": 1, "at": "q = (1/11, 0, 1/11)", "equivalent_wavevectors": 12, "frequency_cm-1": 32, "speed_km_per_s": 4.1, "lifetime_ps": 8.3, "percent_of_heat": 1.4}], "heat_capacity_weighted_anharmonic_linewidth_percent_of_frequency": 2.3, "cubic_forces_at_classical_thermal_displacements_percent_of_harmonic": 16, "four_phonon_percent_of_heat_carrying_phonons_scattering": 7, "tunnelling_percent_of_conductivity": 5}, "structure": {"cell": {"a": 4.905, "c": 4.216}, "sites": [["Zn", "1a", 0, 0, 0], ["Mn", "2d", "1/3", "2/3", 0.5], ["O", "6k", 0.3574, 0, 0.2599]], "relaxed_in": "r²SCAN+U (U = 1.7 eV on Mn)", "starting_structure": "a calculated one from the Open Quantum Materials Database"}, "ground_state": {"method": "r²SCAN+U", "program": "dft", "energy_above_hull_meV_per_atom": 182, "magnetic_order": "ferromagnetic"}, "notes_on_the_results": {"notes": ["In r²SCAN+U the crystal has no gap, or one of under 0.1 eV. Heat that electrons carry, which is most of a good metal's, is left out, and so is their scattering of phonons. In our test, InAs, InSb and black phosphorus, whose calculated gaps are under 0.1 eV, came within 13% of their measured conductivities. Cu, TiC and θ-TaN came within 15% of the lattice's part in published calculations that have that scattering, but W was 4 times as high. Al was about 2 to 3.5 times as high as published even without it. TiN, HfN, TaC and NbC, which were checked for their high values, were 4 to 9 times as high as published lattice parts.", "The conductivity would be 8% higher without four-phonon scattering, and unchanged in the relaxation-time approximation.", "Our own correction for the longest sound waves, which phono3py's mesh samples poorly, gives 12% of the conductivity.", "The grains' walls are taken to scatter every phonon. The conductivity in grains includes 0.35 W/(m K) of tunnelling, which was calculated again with the walls' scattering added to the modes' widths. The values by axis within one grain include tunnelling.", "Tunnelling isn't calculated again for the mean values without four-phonon scattering and with one isotope of each element, but is held at 0.35 W/(m K).", "By the fitted force constants, the lowest optical mode at Γ is 142 cm⁻¹, moving the atoms mostly along c, with 70% of its kinetic energy on Zn and 23% on O; and the lowest mode of the waves that double the cell, at L, is 66 cm⁻¹, with 38% of its kinetic energy on O, 38% on Mn and 24% on Zn. A mode can be low because its atoms are heavy, so these shares needn't show which atom is held most loosely.", "A separate calculation of its harmonic spectrum, by frozen waves, found no imaginary mode at its own wavevectors.", "The remaining notes are on the crystal's structure and ground state.", "The crystal comes out as a metal with its U, which suits insulators: a U favours moments, and an order of charges or orbitals that would open a gap can be missed."]}, "run_times": {"this_property": ["Drawing of randomly displaced supercells: 1 s on 4 vCPUs (AMD EPYC).", "r²SCAN+U single point, 104 runs (spin-polarised): from 18 s (27 atoms, 60 k-points) to 1.8 min (45 atoms, 112 k-points) on 16 vCPUs, summing to 72 min.", "phono3py and FourPhonon, phonon Boltzmann transport with three-phonon scattering and randomly sampled four-phonon processes, after a fit of force constants to given forces (9 atoms, 1,331 three-phonon q-points): 4.8 min on 16 vCPUs (AMD EPYC).", "Together these used 20 vCPU-hours."]}}